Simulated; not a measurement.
{"formula": "YSnF7", "space_group": "P2_1/c", "property": "infrared spectrum", "method": {"name": "r²SCAN, from the harmonic vibrations at Γ and the Born charges", "program": "dft", "known_error": "In our tests of r²SCAN on 200 measured infrared and Raman lines of 41 crystals, half of the frequencies were within 1.6% and nine in ten within 7%, soft ones worst, but no intensity was compared with a measurement."}, "notes": ["By symmetry, the optical modes are 27Ag + 27Bg, seen in Raman spectra alone; and 26Au + 25Bu, seen in infrared spectra alone.", "Only a few kinds of bond are examined in naming a mode's motion, so it may also stretch others.", "The lines are at their harmonic, transverse frequencies. Stability away from Γ wasn't calculated. Intensities are areas, averaged over directions and for a mole of the formula as it's written. A relative one has the largest as 100, and is null where symmetry forbids the line. Brackets give the direction of the field that is absorbed. Only the main shares of the kinetic energy are given.", "The values leave out spin–orbit coupling.", "The remaining notes are on the crystal's structure and ground state.", "The gap of a halide in r²SCAN is typically 25 to 35% too narrow, by our tests."], "values": {"infrared_active_lines": 51, "strongest_line_cm-1": 567, "its_intensity_km_per_mol": 405, "total_intensity_km_per_mol": 2548, "highest_polar_longitudinal_frequency_cm-1": 652, "lines": [{"frequency_cm-1": 62, "symmetry": "Bg", "relative_intensity": null, "raman_active": true, "kinetic_energy": "F 82%"}, {"frequency_cm-1": 70, "symmetry": "Ag", "relative_intensity": null, "raman_active": true, "kinetic_energy": "F 57%, Sn 30%"}, {"frequency_cm-1": 70, "symmetry": "Au (∥ b)", "relative_intensity": 0, "raman_active": false, "kinetic_energy": "F 85%"}, {"frequency_cm-1": 73, "symmetry": "Bg", "relative_intensity": null, "raman_active": true, "kinetic_energy": "F 93%"}, {"frequency_cm-1": 78, "symmetry": "Ag", "relative_intensity": null, "raman_active": true, "kinetic_energy": "F 65%, Sn 26%"}, {"frequency_cm-1": 84, "symmetry": "Bg", "relative_intensity": null, "raman_active": true, "kinetic_energy": "F 50%, Sn 33%, Y 17%"}, {"frequency_cm-1": 89, "symmetry": "Bu (⊥ b)", "relative_intensity": 0, "raman_active": false, "kinetic_energy": "F 61%, Sn 38%"}, {"frequency_cm-1": 95, "symmetry": "Ag", "relative_intensity": null, "raman_active": true, "kinetic_energy": "F 67%, Y 18%, Sn 16%"}, {"frequency_cm-1": 96, "symmetry": "Bg", "relative_intensity": null, "raman_active": true, "kinetic_energy": "F 71%, Y 17%"}, {"frequency_cm-1": 99, "symmetry": "Au (∥ b)", "relative_intensity": 0, "raman_active": false, "kinetic_energy": "F 63%, Sn 24%"}, {"frequency_cm-1": 104, "symmetry": "Ag", "relative_intensity": null, "raman_active": true, "kinetic_energy": "F 73%, Sn 18%"}, {"frequency_cm-1": 106, "symmetry": "Bu (⊥ b)", "relative_intensity": 4, "raman_active": false, "kinetic_energy": "F 91%"}, {"frequency_cm-1": 110, "symmetry": "Bg", "relative_intensity": null, "raman_active": true, "kinetic_energy": "F 41%, Sn 33%, Y 26%"}, {"frequency_cm-1": 117, "symmetry": "Bu (⊥ b)", "relative_intensity": 0, "raman_active": false, "kinetic_energy": "F 94%"}, {"frequency_cm-1": 119, "symmetry": "Ag", "relative_intensity": null, "raman_active": true, "kinetic_energy": "F 67%, Sn 19%"}, {"frequency_cm-1": 123, "symmetry": "Au (∥ b)", "relative_intensity": 0, "raman_active": false, "kinetic_energy": "F 69%, Sn 19%"}, {"frequency_cm-1": 126, "symmetry": "Ag", "relative_intensity": null, "raman_active": true, "kinetic_energy": "F 77%"}, {"frequency_cm-1": 126, "symmetry": "Bg", "relative_intensity": null, "raman_active": true, "kinetic_energy": "F 69%, Sn 24%"}, {"frequency_cm-1": 129, "symmetry": "Au (∥ b)", "relative_intensity": 1, "raman_active": false, "kinetic_energy": "F 81%, Sn 18%"}, {"frequency_cm-1": 134, "symmetry": "Ag", "relative_intensity": null, "raman_active": true, "kinetic_energy": "F 76%"}, {"frequency_cm-1": 145, "symmetry": "Ag", "relative_intensity": null, "raman_active": true, "kinetic_energy": "F 71%, Sn 16%"}, {"frequency_cm-1": 146, "symmetry": "Bu (⊥ b)", "relative_intensity": 0, "raman_active": false, "kinetic_energy": "F 95%"}, {"frequency_cm-1": 148, "symmetry": "Bg", "relative_intensity": null, "raman_active": true, "kinetic_energy": "F 71%, Y 18%"}, {"frequency_cm-1": 151, "symmetry": "Au (∥ b)", "relative_intensity": 1, "raman_active": false, "kinetic_energy": "F 82%"}, {"frequency_cm-1": 152, "symmetry": "Au (∥ b)", "relative_intensity": 2, "raman_active": false, "kinetic_energy": "F 80%, Sn 16%"}, {"frequency_cm-1": 154, "symmetry": "Bg", "relative_intensity": null, "raman_active": true, "kinetic_energy": "F 54%, Sn 35%"}, {"frequency_cm-1": 156, "symmetry": "Bu (⊥ b)", "relative_intensity": 3, "raman_active": false, "kinetic_energy": "F 70%, Y 20%"}, {"frequency_cm-1": 157, "symmetry": "Ag", "relative_intensity": null, "raman_active": true, "kinetic_energy": "F 63%, Y 28%"}, {"frequency_cm-1": 159, "symmetry": "Au (∥ b)", "relative_intensity": 0, "raman_active": false, "kinetic_energy": "F 81%"}, {"frequency_cm-1": 167, "symmetry": "Bu (⊥ b)", "relative_intensity": 5, "raman_active": false, "kinetic_energy": "F 87%"}, {"frequency_cm-1": 168, "symmetry": "Au (∥ b)", "relative_intensity": 9, "raman_active": false, "kinetic_energy": "F 88%"}, {"frequency_cm-1": 172, "symmetry": "Bg", "relative_intensity": null, "raman_active": true, "kinetic_energy": "F 73%"}, {"frequency_cm-1": 173, "symmetry": "Bu (⊥ b)", "relative_intensity": 8, "raman_active": false, "kinetic_energy": "F 83%"}, {"frequency_cm-1": 174, "symmetry": "Ag", "relative_intensity": null, "raman_active": true, "kinetic_energy": "F 47%, Y 45%"}, {"frequency_cm-1": 177, "symmetry": "Au (∥ b)", "relative_intensity": 19, "raman_active": false, "kinetic_energy": "F 55%, Y 42%"}, {"frequency_cm-1": 181, "symmetry": "Au (∥ b)", "relative_intensity": 13, "raman_active": false, "kinetic_energy": "F 77%, Y 18%"}, {"frequency_cm-1": 183, "symmetry": "Bu (⊥ b)", "relative_intensity": 3, "raman_active": false, "kinetic_energy": "F 86%"}, {"frequency_cm-1": 187, "symmetry": "Au (∥ b)", "relative_intensity": 2, "raman_active": false, "kinetic_energy": "F 63%, Y 32%"}, {"frequency_cm-1": 189, "symmetry": "Ag", "relative_intensity": null, "raman_active": true, "kinetic_energy": "F 79%"}, {"frequency_cm-1": 193, "symmetry": "Bg", "relative_intensity": null, "raman_active": true, "kinetic_energy": "F 65%, Y 29%"}, {"frequency_cm-1": 196, "symmetry": "Bu (⊥ b)", "relative_intensity": 40, "raman_active": false, "kinetic_energy": "F 62%, Y 33%"}, {"frequency_cm-1": 199, "symmetry": "Bg", "relative_intensity": null, "raman_active": true, "kinetic_energy": "F 84%, Y 16%"}, {"frequency_cm-1": 200, "symmetry": "Bu (⊥ b)", "relative_intensity": 25, "raman_active": false, "kinetic_energy": "F 48%, Y 47%"}, {"frequency_cm-1": 202, "symmetry": "Ag", "relative_intensity": null, "raman_active": true, "kinetic_energy": "F 93%"}, {"frequency_cm-1": 204, "symmetry": "Bg", "relative_intensity": null, "raman_active": true, "kinetic_energy": "F 87%"}, {"frequency_cm-1": 207, "symmetry": "Ag", "relative_intensity": null, "raman_active": true, "kinetic_energy": "F 84%"}, {"frequency_cm-1": 211, "symmetry": "Bu (⊥ b)", "relative_intensity": 25, "raman_active": false, "kinetic_energy": "F 83%"}, {"frequency_cm-1": 213, "symmetry": "Au (∥ b)", "relative_intensity": 9, "raman_active": false, "kinetic_energy": "F 79%, Y 15%"}, {"frequency_cm-1": 223, "symmetry": "Bu (⊥ b)", "relative_intensity": 7, "raman_active": false, "kinetic_energy": "F 63%, Y 31%"}, {"frequency_cm-1": 228, "symmetry": "Au (∥ b)", "relative_intensity": 4, "raman_active": false, "kinetic_energy": "F 82%"}, {"frequency_cm-1": 230, "symmetry": "Ag", "relative_intensity": null, "raman_active": true, "kinetic_energy": "F 73%, Y 26%"}, {"frequency_cm-1": 232, "symmetry": "Bg", "relative_intensity": null, "raman_active": true, "kinetic_energy": "F 70%, Y 22%"}, {"frequency_cm-1": 241, "symmetry": "Bu (⊥ b)", "relative_intensity": 27, "raman_active": false, "kinetic_energy": "F 67%, Sn 26%"}, {"frequency_cm-1": 248, "symmetry": "Au (∥ b)", "relative_intensity": 4, "raman_active": false, "kinetic_energy": "F 80%"}, {"frequency_cm-1": 249, "symmetry": "Bg", "relative_intensity": null, "raman_active": true, "kinetic_energy": "F 86%"}, {"frequency_cm-1": 251, "symmetry": "Au (∥ b)", "relative_intensity": 0, "raman_active": false, "kinetic_energy": "F 45%, Y 37%, Sn 17%"}, {"frequency_cm-1": 253, "symmetry": "Bg", "relative_intensity": null, "raman_active": true, "kinetic_energy": "F 92%"}, {"frequency_cm-1": 255, "symmetry": "Ag", "relative_intensity": null, "raman_active": true, "kinetic_energy": "F 75%, Sn 24%"}, {"frequency_cm-1": 258, "symmetry": "Bu (⊥ b)", "relative_intensity": 10, "raman_active": false, "kinetic_energy": "F 74%, Y 17%"}, {"frequency_cm-1": 259, "symmetry": "Au (∥ b)", "relative_intensity": 3, "raman_active": false, "kinetic_energy": "F 76%, Sn 16%"}, {"frequency_cm-1": 259, "symmetry": "Ag", "relative_intensity": null, "raman_active": true, "kinetic_energy": "F 98%"}, {"frequency_cm-1": 261, "symmetry": "Bu (⊥ b)", "relative_intensity": 1, "raman_active": false, "kinetic_energy": "F 76%, Sn 16%"}, {"frequency_cm-1": 265, "symmetry": "Bg", "relative_intensity": null, "raman_active": true, "kinetic_energy": "F 83%"}, {"frequency_cm-1": 276, "symmetry": "Bu (⊥ b)", "relative_intensity": 4, "raman_active": false, "kinetic_energy": "F 70%, Y 19%"}, {"frequency_cm-1": 276, "symmetry": "Au (∥ b)", "relative_intensity": 2, "raman_active": false, "kinetic_energy": "F 84%"}, {"frequency_cm-1": 277, "symmetry": "Ag", "relative_intensity": null, "raman_active": true, "kinetic_energy": "F 98%"}, {"frequency_cm-1": 286, "symmetry": "Bu (⊥ b)", "relative_intensity": 1, "raman_active": false, "kinetic_energy": "F 69%, Y 17%"}, {"frequency_cm-1": 289, "symmetry": "Bg", "relative_intensity": null, "raman_active": true, "kinetic_energy": "F 65%, Y 19%, Sn 15%"}, {"frequency_cm-1": 294, "symmetry": "Ag", "relative_intensity": null, "raman_active": true, "kinetic_energy": "F 95%"}, {"frequency_cm-1": 297, "symmetry": "Ag", "relative_intensity": null, "raman_active": true, "kinetic_energy": "F 50%, Y 32%, Sn 18%"}, {"frequency_cm-1": 297, "symmetry": "Bg", "relative_intensity": null, "raman_active": true, "kinetic_energy": "F 67%, Y 28%"}, {"frequency_cm-1": 301, "symmetry": "Au (∥ b)", "relative_intensity": 1, "raman_active": false, "kinetic_energy": "F 86%"}, {"frequency_cm-1": 301, "symmetry": "Bg", "relative_intensity": null, "raman_active": true, "kinetic_energy": "F 73%, Sn 16%"}, {"frequency_cm-1": 309, "symmetry": "Bu (⊥ b)", "relative_intensity": 4, "raman_active": false, "kinetic_energy": "F 97%"}, {"frequency_cm-1": 313, "symmetry": "Au (∥ b)", "relative_intensity": 1, "raman_active": false, "kinetic_energy": "F 65%, Y 28%"}, {"frequency_cm-1": 316, "symmetry": "Bg", "relative_intensity": null, "raman_active": true, "kinetic_energy": "F 85%"}, {"frequency_cm-1": 327, "symmetry": "Ag", "relative_intensity": null, "raman_active": true, "kinetic_energy": "F 52%, Y 35%"}, {"frequency_cm-1": 401, "symmetry": "Au (∥ b)", "relative_intensity": 33, "raman_active": false, "kinetic_energy": "F 93%"}, {"frequency_cm-1": 401, "symmetry": "Ag", "relative_intensity": null, "raman_active": true, "kinetic_energy": "F 93%"}, {"frequency_cm-1": 439, "symmetry": "Bu (⊥ b)", "relative_intensity": 37, "raman_active": false, "kinetic_energy": "F 94%"}, {"frequency_cm-1": 452, "symmetry": "Bg", "relative_intensity": null, "raman_active": true, "kinetic_energy": "F 92%"}, {"frequency_cm-1": 463, "symmetry": "Ag", "relative_intensity": null, "raman_active": true, "kinetic_energy": "F 100%", "motion": "stretches Sn–F"}, {"frequency_cm-1": 471, "symmetry": "Bg", "relative_intensity": null, "raman_active": true, "kinetic_energy": "F 99%", "motion": "stretches Sn–F"}, {"frequency_cm-1": 473, "symmetry": "Au (∥ b)", "relative_intensity": 0, "raman_active": false, "kinetic_energy": "F 99%", "motion": "stretches Sn–F"}, {"frequency_cm-1": 480, "symmetry": "Bu (⊥ b)", "relative_intensity": 0, "raman_active": false, "kinetic_energy": "F 100%", "motion": "stretches Sn–F"}, {"frequency_cm-1": 482, "symmetry": "Bg", "relative_intensity": null, "raman_active": true, "kinetic_energy": "F 99%", "motion": "stretches Sn–F"}, {"frequency_cm-1": 485, "symmetry": "Ag", "relative_intensity": null, "raman_active": true, "kinetic_energy": "F 99%", "motion": "stretches Sn–F"}, {"frequency_cm-1": 491, "symmetry": "Au (∥ b)", "relative_intensity": 0, "raman_active": false, "kinetic_energy": "F 100%", "motion": "stretches Sn–F"}, {"frequency_cm-1": 544, "symmetry": "Au (∥ b)", "relative_intensity": 45, "raman_active": false, "kinetic_energy": "F 84%, Sn 16%", "motion": "stretches Sn–F"}, {"frequency_cm-1": 546, "symmetry": "Ag", "relative_intensity": null, "raman_active": true, "kinetic_energy": "F 84%, Sn 16%", "motion": "stretches Sn–F"}, {"frequency_cm-1": 547, "symmetry": "Bu (⊥ b)", "relative_intensity": 20, "raman_active": false, "kinetic_energy": "F 84%, Sn 16%", "motion": "stretches Sn–F"}, {"frequency_cm-1": 547, "symmetry": "Bg", "relative_intensity": null, "raman_active": true, "kinetic_energy": "F 83%, Sn 17%", "motion": "stretches Sn–F"}, {"frequency_cm-1": 552, "symmetry": "Bu (⊥ b)", "relative_intensity": 79, "raman_active": false, "kinetic_energy": "F 86%", "motion": "stretches Sn–F"}, {"frequency_cm-1": 556, "symmetry": "Ag", "relative_intensity": null, "raman_active": true, "kinetic_energy": "F 84%, Sn 16%", "motion": "stretches Sn–F"}, {"frequency_cm-1": 559, "symmetry": "Bg", "relative_intensity": null, "raman_active": true, "kinetic_energy": "F 84%, Sn 16%", "motion": "stretches Sn–F"}, {"frequency_cm-1": 560, "symmetry": "Au (∥ b)", "relative_intensity": 58, "raman_active": false, "kinetic_energy": "F 84%, Sn 15%", "motion": "stretches Sn–F"}, {"frequency_cm-1": 567, "symmetry": "Bu (⊥ b)", "relative_intensity": 100, "raman_active": false, "kinetic_energy": "F 85%, Sn 15%", "motion": "stretches Sn–F"}, {"frequency_cm-1": 570, "symmetry": "Ag", "relative_intensity": null, "raman_active": true, "kinetic_energy": "F 81%, Sn 19%", "motion": "stretches Sn–F"}, {"frequency_cm-1": 585, "symmetry": "Bu (⊥ b)", "relative_intensity": 11, "raman_active": false, "kinetic_energy": "F 96%", "motion": "stretches Sn–F"}, {"frequency_cm-1": 613, "symmetry": "Bu (⊥ b)", "relative_intensity": 1, "raman_active": false, "kinetic_energy": "F 100%", "motion": "stretches Sn–F"}, {"frequency_cm-1": 614, "symmetry": "Au (∥ b)", "relative_intensity": 0, "raman_active": false, "kinetic_energy": "F 97%", "motion": "stretches Sn–F"}, {"frequency_cm-1": 626, "symmetry": "Bg", "relative_intensity": null, "raman_active": true, "kinetic_energy": "F 96%", "motion": "stretches Sn–F"}, {"frequency_cm-1": 634, "symmetry": "Ag", "relative_intensity": null, "raman_active": true, "kinetic_energy": "F 99%", "motion": "stretches Sn–F"}, {"frequency_cm-1": 641, "symmetry": "Bg", "relative_intensity": null, "raman_active": true, "kinetic_energy": "F 85%", "motion": "stretches Sn–F"}, {"frequency_cm-1": 652, "symmetry": "Au (∥ b)", "relative_intensity": 0, "raman_active": false, "kinetic_energy": "F 84%, Sn 15%", "motion": "stretches Sn–F"}]}, "structure": {"cell": {"a": 8.868, "b": 5.563, "c": 11.966, "beta": 117.62}, "sites": [["Y", "4e", 0.1866, 0.2416, 0.2654], ["Sn", "4e", 0.2719, 0.7433, 0.0431], ["F", "4e", 0.0226, 0.7415, 0.9462], ["F", "4e", 0.0327, 0.5864, 0.7332], ["F", "4e", 0.2558, 0.5448, 0.1741], ["F", "4e", 0.2723, 0.0252, 0.1426], ["F", "4e", 0.2782, 0.055, 0.4553], ["F", "4e", 0.2908, 0.5492, 0.4171], ["F", "4e", 0.479, 0.2268, 0.3605]], "relaxed_in": "r²SCAN", "starting_structure": "a calculated one from the Materials Project"}, "ground_state": {"method": "r²SCAN", "program": "dft", "energy_above_hull_meV_per_atom": 0, "magnetic_order": "none"}, "notes_on_the_results": {"notes": ["The Born charges, as means over directions and each element's atoms, are 3.86 for Y, 3.89 for Sn and −1.11 for F. A line's dipole needn't follow from the mean Born charges, since their principal values run from −2.09 to −0.66 for F."]}, "run_times": {"this_property": ["r²SCAN DFPT Γ-point phonons, permittivity and Born charges with their ground state (36 atoms, 24 k-points, further k-points of its own for the field's response): 2.0 min on 16 vCPUs (AMD EPYC)."]}}